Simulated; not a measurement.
{"formula": "CaSnO3", "space_group": "Pnma", "property": "point defect", "of": {"defect": "Er on Ca's site"}, "method": {"name": "r²SCAN supercell at one k-point, searched from several starting structures in PBEsol, corrected for its size, and set against HSE06's band edges, with the 4f electrons of Er held in the core, as many as Er³⁺ has", "program": "VASP 6.6.1, with our DFT code for the band edges and the permittivity, and pydefect 0.10.1 for the correction", "known_error": "This sort of defect wasn't checked systematically, but donors' levels deeper than 0.1 eV were 0.4 eV from measured ones on average, and anion vacancies' 0.6 eV; any level at which the 4f shell of Er gains or loses an electron is missing, and so is any charge that needs one; formation energies were 0.5 eV off for Schottky and Frenkel pairs, nearly all in halides, and a like calculation of neutral oxygen vacancies was 0.8 eV off."}, "notes": ["Charges from +1 to −1 were calculated, in a supercell of 80 atoms whose images lie 11.0 Å apart. There, at one mean-value k-point, away from Γ, VASP relaxed eight defect structures with PBEsol, and then, with r²SCAN, the best at each charge that the defect held. A relaxation stops, often at its first step in the second functional, once it is predicted to gain under 4 meV more in the first or 8 meV in the second, and that gain is counted. One that runs out of steps may have up to 50 meV left. The size correction (after Kumagai and Oba) uses a static permittivity of 14 to 21 by axis.", "The remaining notes are on the crystal's structure and ground state.", "The gap in r²SCAN is typically 20 to 30% too narrow, by our tests."], "caution": "Some of these results are doubtful; see the notes after them.", "values": {"host_band_gap_eV": 4.19, "stable_charges": [1, 0], "further_charges_may_be_stable": true, "transition_levels": [{"charges": "+1/0", "above_valence_band_eV": 4.16, "below_conduction_band_eV": 0.02, "kind": "shallow donor"}], "formation_energy_with_fermi_level_at_valence_band_top_eV": {"+1": -3.19, "0": 0.98}, "formation_energy_with_fermi_level_in_mid_gap_eV": -1.09, "growth_for_these_energies": {"favours_the_defect": "most", "chemical_potentials_from_elements_at_0_K_eV": {"Er": -5.51, "Ca": -3.68}, "in_equilibrium_with": ["elemental Sn", "solid Ca₂SnO₄ from the Materials Project", "solid Er₂Sn₂O₇ from the Materials Project"]}}, "structure": {"cell": {"a": 5.684, "b": 7.894, "c": 5.513}, "sites": [["Ca", "4c", 0.0533, 0.25, 0.4859], ["Sn", "4a", 0, 0, 0], ["O", "4c", 0.4614, 0.25, 0.6036], ["O", "8d", 0.2013, 0.5543, 0.6979]], "relaxed_in": "r²SCAN", "starting_structure": "a measured one from the Crystallography Open Database"}, "ground_state": {"method": "r²SCAN", "program": "our DFT code", "energy_above_hull_meV_per_atom": 0, "magnetic_order": "none"}, "notes_on_the_results": {"notes": ["Aligned by the mean electrostatic potential, HSE06's valence-band top lies 0.80 eV below r²SCAN's, and its conduction-band bottom 0.11 eV above r²SCAN's, whose gap is 3.27 eV with the supercell's settings. These values leave out spin–orbit coupling, which hardly changes the ground state's gap. Unless it is said below, a deep level stays put while those edges move, so its depth changes by that edge's shift.", "The level (+1/0) is shallow: no deeper state of its electron was found by a search that began in PBEsol, and a hydrogen-like model with a calculated band mass of 0.41 free-electron masses binds it by roughly 0.022 eV.", "At a charge of +1, it has 8 O at 2.27 to 2.68 Å, where Ca had 8 O at 2.32 to 2.80 Å.", "The 4f electrons of Er are held in the core, so any band edge, level or trapping that they would bring is left out. At a charge of −1 the extra electrons spread widely from each of the search's usual starting structures that settled in PBEsol, whose conduction band lies too low. So four distorted starting structures were relaxed again at a k-point where that band lies 0.60 eV higher. None gave a settled structure with those electrons localised in the gap. A DX centre isn't ruled out.", "O₂ is taken as no richer than at 1000 K and 1 bar, and all else is at 0 K. With the Fermi level less than 3.19 eV above the valence-band top its energy is below zero, so it would form until it had pushed the Fermi level back.", "Only the nearest neighbours are listed, so longer bonds may be left out. HSE06 often makes so wide a gap too narrow, by a few tenths of an eV or, in the widest, by over 2 eV, so levels may lie further from one edge or both than is given, and one just inside the true gap may be missed. The edges' error also passes into the formation energies of charged states, and of those with a shallow or localised carrier."]}, "run_times": {"this_property": ["Our DFT code, r²SCAN single point (20 atoms, 36 k-points): 11 s on 4 vCPUs (AMD EPYC).", "Our DFT code, HSE06 single point with band energies (20 atoms, 24 k-points, bands at 3 k-points): 56 s on 16 vCPUs (AMD EPYC).", "Our DFT code, r²SCAN single point with band energies (20 atoms, 90 k-points, bands at 4 k-points): 15 s on 4 vCPUs (AMD EPYC).", "Our DFT code, r²SCAN DFPT Γ-point phonons, permittivity and Born charges with their ground state (20 atoms, 36 k-points, further k-points of its own for the field's response): 36 s on 16 vCPUs (AMD EPYC).", "pydefect, finite-size charge corrections, 10 runs: 2 s each on 4 vCPUs (AMD EPYC), summing to 20 s.", "Its runs, timed or not, include those on the perfect crystal, and any on an element, but not those behind its hull of competing phases."]}}